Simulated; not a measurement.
{"material": "amorphous SiO₂/largely crystalline HfO₂ with an oxide layer of 75% Ho and 25% Ba", "family": "dipole layers between amorphous silica and largely crystalline hafnia", "design": {"dopant": "Ba", "codopant": "Ho", "share": 75}, "added_cations_1e14_per_cm2": {"Ba": 1.81, "Ho": 5.44}, "method": "Learned potentials made this structure. NEP89 quenched the two films, and PET-MAD relaxed them, and then, with every mass set to 25 u, melted the middle of the stack at 5000 K, held it at 3200 K for 4.5 ps, cooled it to 1400 K in 9 ps and then to 100 K, and relaxed it. r²SCAN in our DFT code at 500 eV (PAW, Γ point, dipole correction) then relaxed it for up to 12 steps, towards 0.12 eV/Å. Atoms tagged 0 stayed where the potentials put them, and those tagged 2 moved as one body. The undoped stacks' and crystalline oxides' values were calculated beforehand in our DFT code, with the same PAW files. A threshold shift is the vacuum step of a blank, which is the same stack with a layer of HfO₂, less this stack's. The learned potential is poor for open 4f shells, so it melted Y in place of Ho, and only the DFT relaxation tells the two apart. There Ho is trivalent, with its 4f electrons held in the core, so their levels are left out of the gap.", "check_against_measurements": "This method missed its check: for six elements, differences between mean shifts were 0.32 V off, where 0.25 was allowed and predicting no change gives 0.44. That supports a large change's direction, and not its size. The other quantities are unchecked. No measured shift was compared for Ba. No measured shift was compared for Ho.", "limits": "There is no silicon channel, gate metal or fixed charge, and the layer was put at the interface by hand. The potentials have no explicit long-range electrostatics. PET-MAD's energies favour large dipoles more than r²SCAN's do, so it probably exaggerates differences between layers. The slab's free faces can set its gap. The melt's height is fixed by an assumed volume for each oxide, which the added thickness mostly repeats.", "note": "This is one small glass. Its step scatters from glass to glass by 0.6 to 1.2 V, depending on the layer, so only the mean of many is a prediction. A state's shares are as our DFT code divides it among the atoms, and another division would give other shares.", "caution": "Some of these results are doubtful; see the notes after them.", "zero_of_the_shifts": "The blank only adds HfO₂ to HfO₂, which should shift nothing, yet its vacuum step lies 0.26 ± 0.05 V from that of the stack with no layer, for an unknown cause. So the zero of these shifts is unsure by about that much, and those from the blank were mostly more negative than the measured ones.", "threshold_shift_of_all_cells_V": {"mean": -0.553, "standard_error": 0.078, "cells": 128, "mean_from_the_stack_with_no_layer": -0.289}, "r2SCAN": {"vacuum_step_hafnia_less_silica_eV": -1.2, "slab_gap_eV": 4.113, "highest_filled_state_shares": {"Si": 0.04, "O": 0.95, "Hf": 0.0, "Ho": 0.01, "Ba": 0.0}, "lowest_empty_state_shares": {"Si": 0.01, "O": 0.42, "Hf": 0.55, "Ho": 0.01, "Ba": 0.0}, "threshold_shift_V": -0.34, "largest_force_left_eV_per_angstrom": 0.042, "dopants": {"Ba": {"effective_coordination_number": 5.64, "oxygen_bond_angstrom": 2.69, "share_of_its_oxygens_on_Si": 0.83, "share_of_its_oxygens_on_Hf": 0.33}, "Ho": {"effective_coordination_number": 5.3, "oxygen_bond_angstrom": 2.236, "share_of_its_oxygens_on_Si": 0.52, "share_of_its_oxygens_on_Hf": 0.56}}, "Si_O_Si_bridges": 38, "oxygens_on_one_Si": 19, "O_O_bonds": 0}, "structure_from_the_learned_potentials": {"cell_angstrom": [10.5, 10.5, 30.0], "elements": "Si O Si O O O O Si Si Si O Si Si O O O O O Si O O O Si Si O O Si O O Si Si O Si O O O O O Si O O Si O O O O O Si Si O O O O Si Si O O O O O O Si Si O O O O Si O Si O O O Hf Hf O Hf Hf O Hf Hf O O O O O O O O O Hf Hf Hf O O O O O O O Hf Hf Hf Hf O O O O Hf O O O Hf O O Hf O O O O O Hf O O O O O Hf O O O O Hf O Hf Hf Hf Hf O O O O O Hf O O Ho O Ho O Ba Ba O Ho O O Ho Ho Ho O O O O", "tags": "1111100100001101100111010101011000010011100001010010110000011100101110112221112112112111112221111212111212121111121222121121221211121111121112211111111111111111111", "positions_angstrom": [[6.693, 6.472, 10.194], [9.721, 7.196, 15.194], [1.889, 4.894, 12.161], [7.466, 2.965, 16.764], [7.168, 0.22, 10.196], [4.228, 0.771, 6.367], [3.615, 0.023, 8.722], [0.019, 6.67, 10.467], [8.544, 1.323, 6.483], [1.654, 8.799, 6.988], [7.317, 7.693, 6.464], [6.32, 3.353, 6.519], [7.724, 3.83, 11.54], [4.726, 3.978, 9.715], [10.498, 6.438, 8.908], [7.504, 5.411, 11.103], [10.095, 7.98, 11.11], [3.289, 8.769, 6.818], [4.272, 9.977, 7.337], [7.137, 7.875, 10.85], [10.368, 2.866, 14.611], [10.073, 7.681, 17.848], [1.027, 1.058, 6.199], [5.747, 2.772, 9.554], [3.034, 5.487, 8.384], [5.025, 1.55, 10.358], [7.544, 6.204, 7.107], [0.54, 5.549, 11.464], [8.376, 9.32, 8.348], [2.791, 7.884, 16.797], [5.875, 0.436, 11.147], [3.107, 3.1, 7.493], [0.102, 6.146, 7.329], [7.594, 2.522, 5.935], [7.888, 10.376, 6.067], [2.436, 2.914, 14.996], [9.104, 5.886, 6.8], [1.35, 9.315, 8.529], [1.265, 2.45, 13.937], [9.683, 0.423, 10.321], [9.246, 3.412, 11.69], [2.081, 4.222, 8.029], [1.308, 1.248, 7.804], [0.946, 4.78, 7.021], [2.177, 1.953, 5.42], [1.528, 3.297, 12.429], [8.712, 1.345, 8.128], [6.367, 8.447, 12.15], [7.343, 9.203, 7.068], [6.665, 4.953, 6.527], [5.246, 9.462, 11.513], [1.139, 9.95, 5.94], [5.918, 7.349, 13.196], [3.934, 5.353, 9.777], [8.544, 0.18, 9.252], [5.803, 9.532, 7.459], [6.145, 2.661, 7.998], [0.892, 7.412, 6.679], [7.179, 6.339, 8.686], [7.168, 3.022, 10.243], [1.325, 3.754, 9.352], [6.9, 0.166, 13.904], [2.012, 0.276, 8.916], [4.918, 3.121, 5.682], [3.067, 5.298, 11.16], [10.025, 1.533, 5.838], [1.782, 0.804, 10.382], [10.26, 8.288, 16.285], [6.004, 0.925, 12.748], [3.613, 2.255, 6.193], [5.057, 6.481, 10.074], [9.639, 9.709, 15.926], [2.076, 9.852, 22.731], [9.082, 8.181, 23.861], [0.343, 5.744, 22.253], [0.289, 6.637, 20.269], [9.076, 2.836, 21.601], [7.071, 3.458, 14.756], [9.091, 4.755, 22.758], [3.822, 5.668, 18.422], [5.505, 8.163, 20.218], [7.332, 6.936, 23.989], [7.237, 7.586, 16.802], [7.234, 1.304, 21.476], [5.58, 1.789, 23.435], [7.91, 1.279, 14.473], [9.145, 9.976, 18.954], [6.07, 9.904, 15.093], [8.959, 5.159, 18.362], [5.704, 1.989, 19.489], [3.823, 0.453, 23.268], [7.324, 0.453, 23.28], [5.579, 8.189, 23.854], [3.793, 9.168, 20.632], [3.858, 3.839, 21.189], [8.983, 1.88, 19.732], [0.312, 3.872, 21.175], [3.834, 9.375, 24.571], [0.326, 1.497, 17.639], [9.082, 1.785, 23.451], [0.295, 0.651, 19.485], [5.537, 2.769, 17.487], [3.74, 0.586, 19.458], [3.842, 5.748, 22.251], [3.886, 6.501, 20.338], [2.081, 1.789, 23.433], [7.386, 6.637, 20.114], [2.071, 7.282, 22.054], [7.39, 0.519, 19.528], [3.898, 1.306, 21.412], [6.024, 5.192, 15.339], [5.463, 9.876, 18.962], [2.078, 2.879, 21.604], [5.593, 4.761, 22.748], [7.353, 9.155, 20.485], [0.321, 0.451, 23.278], [5.573, 7.281, 22.049], [3.832, 6.934, 23.992], [5.751, 4.657, 18.529], [0.328, 9.371, 24.58], [3.451, 6.441, 16.408], [7.18, 5.98, 18.231], [7.322, 9.374, 24.58], [2.355, 7.403, 18.34], [2.092, 4.759, 22.75], [0.333, 6.93, 23.998], [7.342, 3.872, 21.198], [7.347, 5.745, 22.251], [0.353, 1.349, 21.46], [5.359, 7.327, 18.38], [2.108, 2.036, 19.658], [5.581, 9.854, 22.719], [5.96, 9.172, 17.054], [0.316, 9.212, 20.659], [0.316, 5.779, 18.364], [9.185, 8.224, 20.1], [5.603, 2.842, 21.606], [2.078, 8.184, 23.86], [7.52, 9.386, 13.018], [2.063, 4.79, 18.929], [3.931, 9.02, 16.63], [9.085, 7.278, 22.053], [9.076, 9.848, 22.734], [2.059, 8.262, 20.216], [5.243, 2.678, 15.353], [1.443, 0.916, 13.569], [0.037, 5.122, 14.757], [7.092, 0.374, 17.445], [1.963, 2.942, 17.525], [3.903, 1.417, 17.583], [3.672, 0.546, 14.824], [10.191, 9.853, 12.682], [2.037, 10.028, 19.039], [7.395, 6.787, 14.706], [8.447, 4.934, 14.517], [1.427, 8.321, 16.047], [3.918, 4.665, 15.059], [0.289, 2.367, 10.521], [8.99, 1.22, 16.487], [6.75, 3.583, 12.797], [2.095, 5.46, 13.653], [0.788, 4.791, 16.695], [3.878, 4.017, 17.164]]}, "structure_after_r2SCAN": {"cell_angstrom": [10.5, 10.5, 30.0], "elements": "Si O Si O O O O Si Si Si O Si Si O O O O O Si O O O Si Si O O Si O O Si Si O Si O O O O O Si O O Si O O O O O Si Si O O O O Si Si O O O O O O Si Si O O O O Si O Si O O O Hf Hf O Hf Hf O Hf Hf O O O O O O O O O Hf Hf Hf O O O O O O O Hf Hf Hf Hf O O O O Hf O O O Hf O O Hf O O O O O Hf O O O O O Hf O O O O Hf O Hf Hf Hf Hf O O O O O Hf O O Ho O Ho O Ba Ba O Ho O O Ho Ho Ho O O O O", "tags": "1111100100001101100111010101011000010011100001010010110000011100101110112221112112112111112221111212111212121111121222121121221211121111121112211111111111111111111", "positions_angstrom": [[6.689, 6.636, 10.162], [9.972, 7.577, 14.892], [1.958, 5.111, 12.082], [7.714, 3.294, 16.562], [7.104, 0.303, 10.049], [4.228, 0.771, 6.367], [3.615, 0.023, 8.722], [-0.136, 6.761, 10.443], [8.544, 1.323, 6.483], [1.654, 8.799, 6.988], [7.317, 7.693, 6.464], [6.32, 3.353, 6.519], [7.756, 4.043, 11.477], [4.839, 4.144, 9.644], [10.498, 6.438, 8.908], [7.604, 5.634, 11.051], [9.793, 8.04, 11.034], [3.289, 8.769, 6.818], [4.272, 9.977, 7.337], [7.059, 8.084, 10.741], [10.484, 3.213, 14.664], [10.357, 8.154, 17.523], [1.027, 1.058, 6.199], [5.785, 2.889, 9.535], [3.034, 5.487, 8.384], [4.992, 1.702, 10.313], [7.544, 6.204, 7.107], [0.604, 5.816, 11.482], [8.376, 9.32, 8.348], [3.048, 8.355, 16.445], [5.9, 0.611, 11.06], [3.107, 3.1, 7.493], [0.102, 6.146, 7.329], [7.594, 2.522, 5.935], [7.888, 10.376, 6.067], [2.598, 3.314, 14.834], [9.104, 5.886, 6.8], [1.35, 9.315, 8.529], [1.346, 2.76, 13.92], [9.633, 0.493, 10.363], [9.269, 3.584, 11.634], [2.081, 4.222, 8.029], [1.308, 1.248, 7.804], [0.946, 4.78, 7.021], [2.177, 1.953, 5.42], [1.501, 3.56, 12.399], [8.712, 1.345, 8.128], [6.434, 8.681, 12.099], [7.343, 9.203, 7.068], [6.665, 4.953, 6.527], [5.251, 9.696, 11.584], [1.139, 9.95, 5.94], [6.027, 7.577, 13.16], [3.987, 5.466, 9.71], [8.544, 0.18, 9.252], [5.803, 9.532, 7.459], [6.145, 2.661, 7.998], [0.892, 7.412, 6.679], [7.179, 6.339, 8.686], [7.196, 3.166, 10.228], [1.326, 3.749, 9.356], [7.158, 0.494, 13.68], [2.012, 0.276, 8.916], [4.918, 3.121, 5.682], [3.134, 5.374, 11.073], [10.025, 1.533, 5.838], [1.751, 0.787, 10.394], [10.525, 8.699, 15.956], [6.235, 1.233, 12.551], [3.613, 2.255, 6.193], [5.054, 6.64, 10.024], [9.904, 10.102, 15.545], [2.336, 10.404, 22.392], [9.342, 8.733, 23.523], [0.602, 6.296, 21.914], [0.539, 7.17, 19.943], [9.334, 3.375, 21.265], [7.394, 3.838, 14.602], [9.351, 5.306, 22.42], [4.036, 6.174, 18.115], [5.766, 8.689, 19.884], [7.592, 7.488, 23.651], [7.545, 8.079, 16.529], [7.499, 1.849, 21.139], [5.84, 2.34, 23.097], [8.157, 1.627, 14.222], [9.44, 10.499, 18.617], [6.268, 10.313, 14.852], [9.166, 5.666, 18.017], [5.964, 2.497, 19.172], [4.083, 1.005, 22.93], [7.584, 1.004, 22.941], [5.839, 8.741, 23.516], [4.05, 9.702, 20.33], [4.119, 4.393, 20.855], [9.257, 2.402, 19.404], [0.565, 4.428, 20.827], [4.094, 9.927, 24.233], [0.627, 1.944, 17.324], [9.342, 2.336, 23.113], [0.578, 1.162, 19.179], [5.754, 3.314, 17.228], [4.003, 1.105, 19.15], [4.102, 6.299, 21.913], [4.123, 7.062, 20.004], [2.341, 2.34, 23.095], [7.625, 7.166, 19.764], [2.331, 7.834, 21.716], [7.669, 1.039, 19.186], [4.156, 1.859, 21.082], [6.43, 5.606, 15.444], [5.697, 10.399, 18.653], [2.337, 3.431, 21.268], [5.852, 5.313, 22.41], [7.62, 9.692, 20.142], [0.581, 1.002, 22.94], [5.832, 7.833, 21.71], [4.092, 7.486, 23.654], [5.929, 5.155, 18.32], [0.588, 9.922, 24.241], [3.727, 6.922, 16.062], [7.368, 6.442, 17.882], [7.581, 9.926, 24.241], [2.607, 7.906, 17.991], [2.351, 5.31, 22.411], [0.592, 7.482, 23.66], [7.604, 4.417, 20.867], [7.607, 6.297, 21.912], [0.617, 1.906, 21.135], [5.606, 7.835, 18.046], [2.364, 2.56, 19.337], [5.841, 10.406, 22.381], [6.215, 9.618, 16.774], [0.581, 9.734, 20.333], [0.535, 6.25, 18.088], [9.446, 8.754, 19.754], [5.866, 3.39, 21.272], [2.338, 8.736, 23.521], [7.674, 9.614, 12.856], [2.303, 5.288, 18.642], [4.155, 9.516, 16.323], [9.345, 7.83, 21.715], [9.336, 10.4, 22.395], [2.332, 8.789, 19.873], [5.477, 3.198, 15.096], [1.49, 1.228, 13.551], [0.244, 5.5, 14.531], [7.421, 0.725, 17.137], [2.204, 3.438, 17.224], [4.15, 1.952, 17.284], [3.932, 1.033, 14.557], [10.527, 9.871, 12.584], [2.312, 10.541, 18.714], [7.664, 7.165, 14.522], [8.671, 5.333, 14.145], [1.68, 8.741, 15.664], [4.242, 5.11, 14.8], [0.299, 2.419, 10.576], [9.311, 1.589, 16.197], [6.734, 3.913, 12.719], [2.292, 5.758, 13.513], [1.026, 5.278, 16.434], [4.091, 4.535, 16.853]]}, "notes_on_the_results": {"known_limit": "Where our DFT code holds a lanthanide's 4f shell in the core, it uses pslibrary's PAW files with an added f projector. That projector was set by agreement with VASP, so a repeat in VASP isn't wholly independent. "}, "run_times": ["melt and quench of 2 cells with the learned potential PET-MAD, 64 runs (163 atoms): 2,783 to 5,676 s each on 4 vCPUs (AMD EPYC, Intel Xeon).", "r²SCAN relaxation in our DFT code, 128 runs (163 atoms): 131 to 1,271 s each on 16 vCPUs (AMD EPYC, Intel Xeon).", "HSE06 single point in our DFT code, 4 runs (163 atoms): 660 to 1,453 s each on 16 vCPUs (Intel Xeon)."]}